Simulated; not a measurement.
{"formula": "C12H8CuIN2", "space_group": "P-1", "property": "band gap", "method": {"name": "HSE06, without phonons or spin–orbit coupling, but for the values that name the coupling", "program": "dft", "known_error": ""}, "notes": ["HSE06's band edges were sought on its k-mesh, at points where the ground state's bands lie at or near their edges, and where its own levels pointed to a narrower gap. So a place that symmetry doesn't fix is usually taken from those bands, and is only rough.", "The change that spin–orbit coupling makes to the gap is from HSE06 made self-consistent with it.", "Coordinates of k are in the reciprocal axes of the conventional cell.", "The remaining notes are on the crystal's structure and ground state.", "r²SCAN binds monovalent Cu in halides too weakly against divalent Cu and the metal, by 0.3 to 0.5 eV for each Cu atom in our tests against measurement. So it makes the real CuCl, CuBr and CuI unstable, and halides with less Cu too stable."], "values": {"band_gap_eV": 2.0, "gap_type": "indirect", "valence_top_at": "zone-boundary point k = (0, 0.5, 0)", "conduction_bottom_at": "near k = (0.17, −0.48, 0.48)", "least_direct_gap_eV": 2.05, "least_direct_gap_at": "zone-boundary point k = (0, 0.5, 0)", "band_gap_with_spin_orbit_eV": 1.94, "least_direct_gap_with_spin_orbit_eV": 1.99}, "structure": {"cell": {"a": 7.353, "b": 9.219, "c": 8.929, "alpha": 97.96, "beta": 101.93, "gamma": 110}, "sites": [["N", "2i", 0.076, 0.2375, 0.3018], ["N", "2i", 0.2729, 0.4486, 0.1549], ["H", "2i", 0.0343, 0.1631, 0.5026], ["H", "2i", 0.0719, 0.4238, 0.7101], ["H", "2i", 0.1978, 0.8451, 0.3098], ["H", "2i", 0.2797, 0.0725, 0.633], ["H", "2i", 0.3674, 0.6551, 0.8781], ["H", "2i", 0.3664, 0.0473, 0.1778], ["H", "2i", 0.4082, 0.128, 0.9263], ["H", "2i", 0.4907, 0.6614, 0.1649], ["Cu", "2i", 0.3456, 0.4273, 0.3839], ["C", "2i", -0.0043, 0.7904, 0.8564], ["C", "2i", 0.0304, 0.3066, 0.9021], ["C", "2i", 0.025, 0.8639, 0.6241], ["C", "2i", 0.1074, 0.3239, 0.0652], ["C", "2i", 0.1274, 0.4298, 0.8344], ["C", "2i", 0.1414, 0.8316, 0.1843], ["C", "2i", 0.1695, 0.9226, 0.9446], ["C", "2i", 0.2002, 0.9973, 0.7011], ["C", "2i", 0.2363, 0.9424, 0.1107], ["C", "2i", 0.2718, 0.0273, 0.8621], ["C", "2i", 0.2908, 0.5594, 0.9286], ["C", "2i", 0.3596, 0.5633, 0.0878], ["I", "2i", 0.3845, 0.6926, 0.5482]], "relaxed_in": "r²SCAN+rVV10", "starting_structure": "a measured one from the Crystallography Open Database"}, "ground_state": {"method": "r²SCAN+rVV10", "program": "dft", "energy_above_hull_meV_per_atom": 197, "band_gap_eV": 0.91, "band_gap_with_spin_orbit_eV": 0.9, "magnetic_order": "none"}, "run_times": {"this_property": ["HSE06 single point with band energies (48 atoms, 24 k-points, bands at 6 k-points): 40 s on 32 vCPUs (Intel Xeon).", "HSE06 single point with band energies (48 atoms, 8 k-points, bands at 3 k-points): 37 s on 16 vCPUs (Intel Xeon).", "HSE06+SOC single point with band energies (48 atoms, 8 k-points, bands at 3 k-points): 3.1 min on 32 vCPUs (Intel Xeon).", "Together these used 2.2 vCPU-hours."]}}